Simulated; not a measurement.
{"step": "a step that breaks F248–H249 and forms As103–H249, which the search gave in place of As• + HF → As–F + H", "site": "a dangling bond on As, backed by one Al, one Ga and one In", "place": "1.1 Å into the In₀.₅Ga₀.₅As from interface 1, the upper As-terminated (001) face of In₀.₅Ga₀.₅As under Al₂O₃", "stack": "Al₂O₃ on As-terminated In₀.₅Ga₀.₅As(001)", "model": "The clean cell has 247 atoms and is 11.8 × 11.7 Å in the plane. It repeats 20 Å of In₀.₅Ga₀.₅As and 12 Å of amorphous Al₂O₃, with no vacuum. The cell is a periodic stack of 20 Å of In₀.₅Ga₀.₅As(001), at its own r²SCAN lattice in the plane, and 12 Å of amorphous Al₂O₃, of about 3.2 g/cm³. The alloy is ordered, with In and Ga in alternate planes that are normal to the interface. The channel's two faces have 13 As–Al and 4 As–H bonds, and 4 As–As between their own atoms. The film has just enough oxygen to close every shell. The learned potentials NEP89 and PET-MAD melted the film and cooled it over about 110 ps, with restraints that kept the faces' chosen bonds, the layers and a small dipole, and kept it from crystallising. It was chosen from several such quenches for a clean gap and a weak field in the channel, in r²SCAN. r²SCAN made and undid 12 defects in it, to let it settle, and relaxed its atoms and its period. A real interface has many local structures, and this is only one model. Its faces' As was allowed to bond to the film's metal but not to O, which sets a large dipole. Seven As atoms there are threefold. In HSE06 the film's bands, and probably its defects' levels with them, lie 1.7 eV lower against the channel than on a cation-terminated (001) face, and the barrier for electrons is 1.1 eV in place of 2.8. Measured barriers are nearer the latter.", "method": "Plane-wave PAW DFT in our DFT code, with waves that fade out about a cutoff of 510 eV and end at 561, the one k-point (¼, ¼, ¼) and 0.01 eV of Gaussian smearing. A model of springs sketched routes for this step, with its possible partners and the sides from which they meet. PET-MAD and another learned potential followed those, and proposed 4 routes. The meta-GGA r²SCAN took a single point at each one's top, and relaxed the ends of each, with all atoms free in a fixed lattice. It ran a climbing-image nudged elastic band of five inner images on 1 of them. The screened hybrid HSE06 then relaxed that route's ends and band again. The values in the double range-separated hybrid HISS and the long-range corrected hybrid LC-ωPBE are single points on HSE06's structures. The values in r²SCAN+rVV10 and the GGA RPBE are single points on r²SCAN's structures. The periodic images of each stage's fitted dipole are removed by this study's own model of layered dielectrics. Every functional's start, top and end were solved with a search for lower electronic states. This is one step at one site of one model, and another mechanism can be lower. The energies have no vibrations, tunnelling or temperature.", "known_errors": "Against 10 measured activation energies of H₂'s reaction with dangling bonds and of the H's loss, with zero-point terms, HSE06 was 0.35 eV off on average (16% of their size). That missed our marks, but beat predicting no change between like cases. The others' mean misses were: HISS 0.36 eV (17%), r²SCAN 0.39 eV (18%). At the Si and Ge of a channel, its barriers counted from H₂ in the gas were on average 0.33 eV too low (21%), and its energies to free an H atom 0.48 eV too high (18%). Some of the measured barriers count from H₂ dissolved in the oxide, which could move that first error by 0.1 eV (6%) either way. Those are all in Si, SiGe, SiC or SiO₂, and no other material's, passivant's or step's energy was checked. In 162 cases drawn at random, a wider search from another seed found a top over 0.1 eV lower in r²SCAN for 11, by up to 1.05 eV (65% of its barrier). In 124 cases, VASP's r²SCAN barrier on the same structures differed by 0.01 eV on average (0.9%). A site alone was relaxed once from the clean stack's structure, with no search for lower forms. ", "notes": ["The path was begun for the named step, so a more direct one between these ends can be much lower.", "In HSE06 and r²SCAN the step between the relaxed ends differs from its name, as As101–F248 is parted at both ends.", "In HSE06 and r²SCAN the H that is given off ends bonded to As103, and not as a free atom."], "conventions": "The reaction energy is the end's less the start's. Each is this route's own local minimum, with the reactants or the products side by side, and their lowest form can lie well under it. Atoms keep their numbers in the clean stack, but for added ones and the site's own H, which follow those, and z runs across the layers. Each near atom is given in one periodic image, so a bond may cross the cell's edge. An IAO charge is an atom's charge in our DFT code's intrinsic atomic orbitals.", "bonds_in_HSE06": {"broken": ["F248–H249"], "formed": ["As103–H249"]}, "barrier_eV": {"HSE06": 0.09, "HISS": 0.08, "LC-ωPBE": 0.01, "r²SCAN": 0.04, "r²SCAN+rVV10": 0.05, "RPBE": 0.05}, "reverse_barrier_eV": {"HSE06": 0.77, "HISS": 0.89, "LC-ωPBE": 0.96, "r²SCAN": 0.76, "r²SCAN+rVV10": 0.74, "RPBE": 0.71}, "reaction_energy_eV": {"HSE06": -0.68, "HISS": -0.81, "LC-ωPBE": -0.95, "r²SCAN": -0.73, "r²SCAN+rVV10": -0.7, "RPBE": -0.66}, "eV over the neutral dangling bond alone and HF in the gas": {"start": {"HSE06": 0.24, "HISS": 0.17, "LC-ωPBE": 0.09, "r²SCAN": -0.01, "r²SCAN+rVV10": -0.16, "RPBE": 0.7}, "top": {"HSE06": 0.33, "HISS": 0.25, "LC-ωPBE": 0.1, "r²SCAN": 0.03, "r²SCAN+rVV10": -0.12, "RPBE": 0.76}, "end": {"HSE06": -0.44, "HISS": -0.64, "LC-ωPBE": -0.86, "r²SCAN": -0.73, "r²SCAN+rVV10": -0.86, "RPBE": 0.04}}, "agreement_of_the_functionals": {"spread_of_the_barrier": "0.08 eV, or 89% of HSE06's barrier", "all_give_the_reaction_energy_one_sign": true}, "paths": {"HSE06": {"distance_along_it_angstrom": [0.0, 0.46, 0.95, 1.45, 1.95, 2.44, 2.82], "uncorrected_energy_eV": [0.0, 0.02, 0.09, -0.25, -0.54, -0.66, -0.67], "lengths_angstrom": {"As101–F248": [3.29, 3.38, 3.55, 3.48, 3.47, 3.53, 3.59], "As103–H249": [2.08, 2.02, 1.77, 1.54, 1.52, 1.52, 1.52], "F248–H249": [0.98, 1.0, 1.18, 1.71, 2.13, 2.47, 2.57]}}, "r²SCAN": {"distance_along_it_angstrom": [0.0, 0.61, 0.99, 1.36, 1.77, 2.18, 2.5], "uncorrected_energy_eV": [0.0, 0.04, -0.16, -0.43, -0.62, -0.7, -0.72], "lengths_angstrom": {"As101–F248": [3.31, 3.48, 3.42, 3.4, 3.43, 3.49, 3.52], "As103–H249": [2.02, 1.79, 1.57, 1.53, 1.53, 1.53, 1.52], "F248–H249": [1.01, 1.17, 1.58, 1.89, 2.22, 2.5, 2.6]}}}, "hydrogen's_vibrations_in_r²SCAN": {"moving_atoms_with_all_others_held": ["H249"], "harmonic_modes_per_cm": {"start": [625, 819, 2288], "top": [96, 833, 925], "end": [493, 548, 1998]}, "note": "The top's unstable mode needs atoms that are held here, so it isn't among these, and the top's zero-point term keeps a mode too many.", "zero_point_energy_to_add_eV": {"barrier": {"H": -0.116, "D": -0.082}, "reverse_barrier": {"H": -0.073, "D": -0.052}, "reaction_energy": {"H": -0.043, "D": -0.03}}}, "rates": {"about": "Estimates as (kT/h) exp(−barrier/kT), with any zero-point term above, and with no entropy or tunnelling. They are for atoms that already lie as at that end, so the supply of a reactant isn't in them. A barrier under 0.15 eV has none, nor has a path with no top between its ends, or an end that is held or that lies over a dip. The isotope ratio is from the harmonic partition functions of the modes above. An error of 0.1 eV is a factor of 18 at 125 °C, and of 6 at 400 °C.", "reverse at 125 °C": {"log10_per_second": {"HSE06": 4.1, "HISS": 2.6, "LC-ωPBE": 1.7, "r²SCAN": 4.2, "r²SCAN+rVV10": 4.5, "RPBE": 4.9}, "spread_in_decades": 3.2, "rate_over_that_with_D_for_every_moving_H": 1.6}, "reverse at 400 °C": {"log10_per_second": {"HSE06": 7.9, "HISS": 7.0, "LC-ωPBE": 6.5, "r²SCAN": 8.0, "r²SCAN+rVV10": 8.2, "RPBE": 8.4}, "spread_in_decades": 1.9, "rate_over_that_with_D_for_every_moving_H": 1.3}}, "electrons_in_HSE06": {"gap of In₀.₅Ga₀.₅As, eV": 0.52, "start": {"iao_charges": {"F248": -0.38, "H249": 0.41, "As101": -0.21}, "hirshfeld_spins": {"As101": 0.38, "As98": 0.18, "Al135": 0.1}, "localised orbitals over the valence edge of In₀.₅Ga₀.₅As": [{"eV": 0.13, "spin": "up", "filling": 1.0, "largest_shares": {"As101": 0.29, "As98": 0.2, "Al135": 0.09}}, {"eV": 1.15, "spin": "down", "filling": 0.0, "largest_shares": {"As101": 0.23, "As98": 0.12, "Al135": 0.07, "Ga94": 0.06}}]}, "top": {"iao_charges": {"F248": -0.45, "H249": 0.28, "As101": -0.21}, "hirshfeld_spins": {"As101": 0.37, "As98": 0.19, "Al135": 0.1}, "localised orbitals over the valence edge of In₀.₅Ga₀.₅As": [{"eV": 0.11, "spin": "up", "filling": 1.0, "largest_shares": {"As101": 0.29, "As98": 0.2, "Al135": 0.1}}, {"eV": 1.13, "spin": "down", "filling": 0.0, "largest_shares": {"As101": 0.24, "As98": 0.14, "Al135": 0.07, "Ga94": 0.06}}]}, "end": {"iao_charges": {"F248": -0.6, "H249": -0.01, "As101": -0.19}, "hirshfeld_spins": {"As101": 0.4, "As98": 0.18, "Al135": 0.1}, "localised orbitals over the valence edge of In₀.₅Ga₀.₅As": [{"eV": 0.06, "spin": "up", "filling": 1.0, "largest_shares": {"As101": 0.3, "As98": 0.2, "Al135": 0.09}}, {"eV": 1.11, "spin": "down", "filling": 0.0, "largest_shares": {"As101": 0.25, "As98": 0.13, "Al135": 0.07, "Ga94": 0.06}}]}}, "ends_in_HSE06": {"start": [{"atom": "F248", "bonds_angstrom": {"H249": 0.983, "Al225": 1.988}, "bond_angles_degrees": [115.7]}, {"atom": "H249", "bonds_angstrom": {"F248": 0.983}}, {"atom": "As101", "bonds_angstrom": {"Ga94": 2.425, "Al236": 2.436, "In93": 2.69}, "bond_angles_degrees": [110.2, 113.8, 124.1]}], "end": [{"atom": "F248", "bonds_angstrom": {"Al225": 1.727}}, {"atom": "H249", "bonds_angstrom": {"As103": 1.518}}, {"atom": "As101", "bonds_angstrom": {"Ga94": 2.424, "Al236": 2.433, "In93": 2.663}, "bond_angles_degrees": [110.7, 115.2, 122.2]}]}, "near_atoms_in_HSE06_angstrom": {"start": {"H249": [0.01, 0.4, 0.08], "F248": [0.44, 1.23, 0.4], "As103": [-0.99, -1.36, -0.39], "Ga96": [1.39, -0.61, -1.77], "O145": [-0.67, 0.2, 2.42], "Al225": [0.78, 1.32, 2.36], "Al171": [-0.68, -1.53, 2.05], "As100": [-2.89, 0.29, -0.09], "As87": [-0.11, 0.91, -3.03], "In93": [-1.86, 2.25, -1.54], "As104": [3.15, 0.07, -0.09], "O191": [1.19, -1.85, 2.51], "O247": [2.18, 2.2, 1.87], "Al117": [-1.91, 1.45, 2.78], "O220": [-0.41, 2.57, 2.85], "In95": [-1.96, -3.6, -1.49], "As101": [-0.68, 4.26, -0.2], "Al236": [-0.16, 4.2, 2.18], "O116": [1.5, 4.81, 2.55], "Ga94": [1.12, 5.32, -1.42], "O148": [-1.55, 5.15, 2.86], "As98": [-2.97, -5.74, -0.27]}, "top, those over 0.1 Å from the start": {"H249": [0.0, 0.0, 0.0], "F248": [0.5, 0.98, 0.44], "As103": [-1.15, -1.31, -0.29], "Ga96": [1.66, -0.48, -1.9], "Al225": [0.75, 1.28, 2.25], "As100": [-2.99, 0.35, -0.04]}, "end, those over 0.1 Å from the start": {"H249": [-0.39, -0.93, -1.05], "F248": [0.54, 0.91, 0.49], "As103": [-1.51, -1.45, -0.16], "Ga96": [1.75, -0.43, -1.91], "O145": [-0.72, 0.19, 2.52], "Al225": [0.78, 1.29, 2.16], "As100": [-3.17, 0.39, -0.07], "In93": [-1.76, 2.16, -1.43], "Al117": [-1.86, 1.48, 2.89], "In95": [-2.1, -3.66, -1.49]}}, "other_routes_in_r²SCAN": ["Its end relaxed to quite another structure."], "run_times": ["r²SCAN relaxation in our DFT code (247 atoms): 162 s on 16 vCPUs (AMD EPYC).", "r²SCAN single point with a search for lower states in our DFT code, 2 runs (246 to 247 atoms): 108 to 214 s each on 32 vCPUs (AMD EPYC, Intel Xeon).", "sketches of the reaction's routes from a model of springs: 5 s on 2 vCPUs (AMD EPYC).", "searches for saddles and their ends with a learned potential, and not DFT (248 atoms): 48 s on one shared H100.", "r²SCAN single point in our DFT code, 4 runs (248 atoms): 198 to 282 s each on 16 vCPUs (AMD EPYC, AMD EPYC 9755, Intel Xeon, Intel Xeon 6975P-C).", "r²SCAN relaxation of a reaction's end in our DFT code, 6 runs (246 to 248 atoms): 428 to 1,558 s each on 16 vCPUs (Intel Xeon).", "search of the reaction's routes with the learned potential PET-MAD (248 atoms): 1,154 s on 16 vCPUs (AMD EPYC).", "r²SCAN relaxation of a reaction's end in our DFT code, 4 runs (247 to 248 atoms): 37 to 49 s each on one H100.", "r²SCAN elastic band in our DFT code (248 atoms): 118 s on one H100.", "r²SCAN single point with a search for lower states in our DFT code, 4 runs (247 to 248 atoms): 15 to 21 s each on one H100.", "HSE06 relaxation in our DFT code (247 atoms): 280 s on 32 vCPUs (AMD EPYC).", "HSE06 single point with a search for lower states in our DFT code, 2 runs (246 to 247 atoms): 54 to 55 s each on one H200.", "HSE06 relaxation of a reaction's end in our DFT code, 3 runs (247 to 248 atoms): 35 to 40 s each on one H100.", "HSE06 elastic band in our DFT code (248 atoms): 269 s on one H100.", "HSE06 single point with a search for lower states in our DFT code, 4 runs (247 to 248 atoms): 58 to 78 s each on one H100.", "HSE06 relaxation of a reaction's end in our DFT code (246 atoms): 34 s on one H200.", "HISS single point with a search for lower states in our DFT code, 4 runs (247 to 248 atoms): 71 to 87 s each on one H100.", "HISS single point with a search for lower states in our DFT code, 2 runs (246 to 247 atoms): 64 to 81 s each on one H200.", "RPBE single point with a search for lower states in our DFT code, 4 runs (247 to 248 atoms): 13 to 19 s each on one H100.", "RPBE single point with a search for lower states in our DFT code, 2 runs (246 to 247 atoms): 78 to 130 s each on 32 vCPUs (AMD EPYC).", "r²SCAN+rVV10 single point with a search for lower states in our DFT code, 4 runs (247 to 248 atoms): 18 to 20 s each on one H100.", "r²SCAN+rVV10 single point with a search for lower states in our DFT code, 2 runs (246 to 247 atoms): 88 to 198 s each on 32 vCPUs (AMD EPYC).", "LC-ωPBE single point with a search for lower states in our DFT code, 4 runs (247 to 248 atoms): 140 to 149 s each on one H100.", "LC-ωPBE single point with a search for lower states in our DFT code, 2 runs (246 to 247 atoms): 117 to 129 s each on one H200.", "r²SCAN displacements of hydrogen in our DFT code, 3 runs (248 atoms): 582 to 716 s each on 16 vCPUs (AMD EPYC, Intel Xeon)."]}